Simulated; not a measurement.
{"formula": "Zr2I5Cl", "space_group": "Amm2", "property": "refractive index and optical absorption", "method": {"name": "r²SCAN+rVV10 by independent particles, moved to HSE06's gap, without excitons, local fields, phonons or spin–orbit coupling", "program": "dft", "known_error": "In our tests on 54 crystals with direct gaps over 1.2 eV, it missed the refractive index measured below the gap by 3% on average, while Abbe numbers were about a quarter too high, and absorption near the edge was often only half the measured."}, "notes": ["Coordinates of k are in the reciprocal axes of the conventional cell."], "caution": "Some of these results are doubtful; see the notes after them.", "structure": {"cell": {"a": 6.509, "b": 12.687, "c": 7.195}, "sites": [["Zr", "4c", 0.2668, 0, 0], ["I", "2a", 0, 0, 0.3268], ["I", "4d", 0, 0.158, 0.8223], ["I", "4e", 0.5, 0.1694, 0.1627], ["Cl", "2b", 0.5, 0, 0.7158]], "relaxed_in": "r²SCAN+rVV10", "starting_structure": "a calculated one from the Open Quantum Materials Database"}, "values": {"refractive_index_at_long_wavelengths": 2.68, "electronic_permittivity": 7.59, "refractive_index_at_589_nm": 1.9, "refractive_index_at_589_nm_by_polarisation": {"along a": 1.05, "along b": 2.38, "along c": 2.27}, "birefringence_at_long_wavelengths": 1.421, "birefringence_at_589_nm": 1.331, "abbe_number": null, "onset_of_direct_absorption_at_1_per_μm_eV": 1.04, "onset_above_band_gap_eV": 0.32, "onset_of_direct_absorption_at_10_per_μm_eV": 1.39, "direct_absorption_at_589_nm_per_μm": 18, "efficiency_of_an_ideal_solar_cell_0.5_μm_thick_by_direct_absorption_percent": 18.6}, "ground_state": {"method": "r²SCAN+rVV10", "program": "dft", "energy_above_hull_meV_per_atom": 10, "magnetic_order": "none"}, "notes_on_the_results": {"notes": ["Every transition is moved up by 0.57 eV, which makes the least direct gap 0.98 eV, as in HSE06. The band gap in HSE06 is 0.72 eV, and without phonons nothing is absorbed between the two.", "The transition across r²SCAN+rVV10's least direct gap, at the zone-boundary point k = (0.5, 1, 0), is forbidden or nearly so: its Kane energy 2|p|²/m is under 0.01 eV. The first transition at that point whose mean Kane energy is 1 eV or more lies 0.64 eV higher.", "Some polarisation reaches 1 per μm at 1.00 eV, and each has done so by 1.32 eV. But they don't all reach it at once until 2.81 eV. By axis, it is first reached at 1.00 eV along a, 1.18 eV along b and 1.32 eV along c.", "Up to 8 eV, the mean ε₂, smoothed by 0.1 eV, has peaks of 11 at 1.6 eV, 4.8 at 4.3 eV and 5.2 at 6.5 eV.", "Light of 589 nm lies above the direct gap, so the index there is the real part of a complex one, which we haven't tested and which can change fast with the wavelength. The mean index doesn't rise from 656 nm to 486, where it is 2.04 and 1.92, so it has no Abbe number.", "The mean indices, the absorption, its onsets and the efficiency are from n and k averaged over the three principal polarisations, whose permittivities are the eigenvalues of the complex tensor. The electronic permittivity is the mean of those eigenvalues in the static limit, and so needn't be the mean index squared. At 589 nm the three polarisations have indices of 1.05, 2.27 and 2.38, and coefficients 4πk/λ of 53, 0.43 and 0.42 per μm. Where the polarisations differ much, a real film or powder can be far from their mean, depending on its grains' size and orientation. Strong transitions at lower photon energies push at least one polarisation's ε₁ near or below zero there. Local fields and those transitions' lifetimes would move and weaken that resonance, so the values at this wavelength are only rough.", "Sunlight (AM1.5G) offers 59.5 mA/cm² above the band gap of 0.72 eV, of which a film 500 nm thick on a mirror, with no reflection at its front, absorbs 46.2 by direct transitions. With only the radiative loss of a perfect absorber with that gap, a film's efficiency would be 18.6%. That is as uncertain as the absorption near the edge.", "The shift exceeds the gap that it corrects, so the strength of the absorption near the edge is uncertain. Local fields would lower the index and the absorption most for light polarised perpendicular to its chains. If p, d or f levels of I form a band edge, spin–orbit coupling mixes them, which can brighten a weak or forbidden transition, though not one that parity forbids, and can shrink the spread between polarisations.", "The onsets share the error of HSE06's gap. In our tests on 27 semiconductors to which it gave under 1 eV, HSE06 missed the measured gap by 0.2 eV on average.", "The remaining notes are on the crystal's structure and ground state.", "In r²SCAN+rVV10, a gap as narrow as this crystal's is often half the real one, or less."]}, "run_times": {"this_property": ["HSE06 single point with band energies, 2 runs (8 atoms, 60 k-points): 21 s (bands at 5 k-points) and 40 s (bands at 4 k-points) on 16 vCPUs.", "r²SCAN+rVV10 single point with independent-particle optics (8 atoms, 120 k-points, 60-point k-mesh for the optics, 119 bands, k·p interpolation between the k-points): 97 s on 4 vCPUs (Intel Xeon).", "r²SCAN+rVV10 single point with independent-particle optics (8 atoms, 120 k-points, 1 k-point for the optics, 22 empty bands): 54 s on 4 vCPUs (Intel Xeon).", "Together these used 26 vCPU-minutes."]}}